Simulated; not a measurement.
{"formula": "FeC12N4H8Cl2", "space_group": "P2_1/c", "property": "a calculation that gave no result", "of": {"calculation": "magnetocrystalline anisotropy", "settings": {"functional": "r2SCAN", "self-consistent": false}}, "method": {"name": "magnetocrystalline anisotropy, for the crystal as relaxed in r²SCAN+rVV10", "program": "dft"}, "notes": ["The remaining notes are on the crystal's structure and ground state.", "Without a U, the gap in r²SCAN+rVV10 of a compound with moments on an open d shell can be several times too narrow.", "r²SCAN+rVV10 can choose the wrong magnetic order, or give one to a crystal that really has none."], "structure": {"cell": {"a": 3.539, "b": 13.544, "c": 13.088, "beta": 101.47}, "sites": [["Fe", "2a", 0, 0, 0], ["C", "4e", 0.0255, 0.161, 0.3641], ["C", "4e", 0.0917, 0.2225, 0.0061], ["C", "4e", 0.1283, 0.1814, 0.4709], ["C", "4e", 0.1086, 0.7391, 0.2014], ["C", "4e", 0.1289, 0.6669, 0.6611], ["C", "4e", 0.2807, 0.1085, 0.5459], ["N", "4e", 0.0291, 0.6476, 0.5583], ["N", "4e", 0.4154, 0.0525, 0.6095], ["H", "4e", 0.0504, 0.0871, 0.3348], ["H", "4e", 0.17, 0.2048, 0.0883], ["H", "4e", 0.1983, 0.7268, 0.2844], ["H", "4e", 0.2274, 0.6046, 0.7112], ["Cl", "4e", 0.3976, 0.5428, 0.3737]], "relaxed_in": "r²SCAN+rVV10", "starting_structure": "a measured one from the Crystallography Open Database"}, "ground_state": {"method": "r²SCAN+rVV10", "program": "dft", "energy_above_hull_meV_per_atom": 283, "magnetic_order": "antiferromagnetic"}, "notes_on_the_results": {"notes": ["The anisotropy is not settled, since the spins' response to spin–orbit coupling comes out unstable. An unstable response may be the method's fault, or the calculated collinear order may be no minimum.", "The remaining notes are on the crystal's structure and ground state.", "Its volume ends 6% smaller than in the measured structure from which it began. The calculation leaves out thermal and zero-point expansion.", "An atom of Fe has a shortest bond of 2.14 Å, against 2.28 in the starting structure."]}, "run_times": {"this_calculation": ["r²SCAN single point with force-theorem magnetic anisotropy, stopped by an error, 2 runs (108 atoms, 12 k-points, spin-polarised): 8.2 to 8.3 min each on 16 vCPUs (AMD EPYC).", "r²SCAN single point with force-theorem magnetic anisotropy, stopped by an error (108 atoms, 12 k-points, spin-polarised): 9.5 min on 32 vCPUs (AMD EPYC).", "Together these used 9.5 vCPU-hours."]}}